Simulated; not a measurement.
{"formula": "LiTl2Pu3O12", "space_group": "C2/m", "property": "Bader charges", "method": {"name": "r²SCAN+U (U = 1 eV on Pu), with Bader's analysis of the density", "program": "our DFT code", "known_error": "In our tests on over 100 crystals, our DFT code's and VASP's mean charges of an element differed by 0.01 e in the median, and by about 0.3 e at most, in perchlorates, where our DFT code's match a calculation with all the electrons."}, "notes": ["Sites are numbered by element in the order of the structure's list, and are given only where an element's atoms differ by 0.05 e or more.", "A Bader charge is not an oxidation state: in a salt it's usually smaller, and in an alloy it also counts how the atoms share the space.", "Our own script averages the atoms' charges, and gives any maximum of the density on a bond between two like atoms of a non-metal or metalloid to those atoms.", "The values leave out spin–orbit coupling.", "The remaining notes are on the crystal's structure and ground state.", "With spin–orbit coupling a gap in r²SCAN+U is usually too narrow, so it needn't be nearer the real one than the gap without.", "r²SCAN+U can choose the wrong magnetic order, or give one to a crystal that really has none."], "caution": "The crystal's structure or ground state is in some doubt; see the notes after the results.", "values": {"mean_charges_e": {"Li": 0.92, "Tl": 0.86, "Pu": 2.81, "O": -0.92}, "charges_of_unlike_sites_e": {"O1": -0.86, "O2": -0.98, "O3": -0.84, "O4": -1.01}, "mean_basin_volumes_Å3": {"Li": 3.0, "Tl": 34.6, "Pu": 13.2, "O": 15.6}}, "structure": {"cell": {"a": 12.277, "b": 7.841, "c": 7.258, "beta": 119.49}, "sites": [["Li", "2a", 0, 0, 0], ["Tl", "4i", 0.3362, 0, 0.5027], ["Pu", "2c", 0, 0, 0.5], ["Pu", "4e", 0.25, 0.25, 0], ["O", "4i", 0.059, 0, 0.3174], ["O", "4i", 0.32, 0, 0.0811], ["O", "8j", 0.1312, 0.1927, 0.0621], ["O", "8j", 0.1306, 0.1929, 0.6738]], "relaxed_in": "r²SCAN+U (U = 1 eV on Pu)", "starting_structure": "a calculated one from the Alexandria database"}, "ground_state": {"method": "r²SCAN+U", "program": "our DFT code", "energy_above_hull_meV_per_atom": 204, "magnetic_order": "ferrimagnetic", "kind_of_order_is_decided_in_this_method": false}, "notes_on_the_results": {"notes": ["The remaining notes are on the crystal's structure and ground state.", "The crystal's relaxation began in space group R-3m with 18 atoms in the primitive cell, and didn't keep that symmetry.", "The ground state's moments on plutonium are the spins alone, without the orbital moments that spin–orbit coupling brings. The real moments on plutonium, and their order, may be quite different, or they may vanish.", "The magnetic order is undecided, since the lowest states are too close to rank with confidence."]}, "run_times": {"this_property": ["Our DFT code, r²SCAN+U single point with Bader charges (18 atoms, 144 k-points, spin-polarised): 96 s on 16 vCPUs (Intel Xeon)."]}}